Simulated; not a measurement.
{"formula": "PuIBrF", "space_group": "R3m", "property": "refractive index and optical absorption", "method": {"name": "r²SCAN+rVV10 by independent particles, moved to HSE06's gap, without excitons, local fields, phonons or spin–orbit coupling", "program": "dft", "known_error": "We have no test on magnets, and in our tests on 54 other crystals with direct gaps over 1.2 eV, it missed the refractive index measured below the gap by 3% on average."}, "notes": ["Spin–orbit coupling, which is left out, splits a partly filled f shell, and may change the gap and this spectrum markedly.", "The onsets share the error of HSE06's gap. We have no test on such magnets, and in our tests on four magnetic dioxides of actinides HSE06 missed the measured gap by 0.3 eV on average.", "Coordinates of k are in the reciprocal axes of the conventional cell.", "The remaining notes are on the crystal's structure and ground state.", "A partly filled 5f shell has several states in r²SCAN, and a calculation can end in one that is up to 0.1 eV per atom above the lowest, with another gap and another ranking of the magnetic orders.", "r²SCAN puts the filled 5f levels of plutonium too high and the empty ones too low, so the real gap may be much wider than r²SCAN's, as it was by 1.5 to 2 eV in our tests of three dioxides.", "r²SCAN+rVV10 can choose the wrong magnetic order, or give one to a crystal that really has none."], "caution": "Some of these results are doubtful; see the notes after them.", "structure": {"cell": {"a": 4.16, "c": 22.136}, "sites": [["Pu", "3a", 0, 0, 0], ["I", "3a", 0, 0, 0.2335], ["Br", "3a", 0, 0, 0.4192], ["F", "3a", 0, 0, 0.6663]], "relaxed_in": "r²SCAN+rVV10", "starting_structure": "a calculated one from the Alexandria database"}, "values": {"refractive_index_at_long_wavelengths": 1.99, "electronic_permittivity": 3.96, "refractive_index_at_589_nm": 2.06, "birefringence_at_long_wavelengths": 0.017, "birefringence_at_589_nm": 0.026, "abbe_number": null, "onset_of_direct_absorption_at_1_per_μm_eV": 2.69, "onset_above_band_gap_eV": 0.04, "onset_of_direct_absorption_at_10_per_μm_eV": 2.88, "direct_absorption_at_589_nm_per_μm": 0, "efficiency_of_an_ideal_solar_cell_0.5_μm_thick_by_direct_absorption_percent": 7.4}, "ground_state": {"method": "r²SCAN+rVV10", "program": "dft", "energy_above_hull_meV_per_atom": 0, "magnetic_order": "ferromagnetic", "kind_of_order_is_decided_in_this_method": false}, "notes_on_the_results": {"notes": ["Every transition is moved up by 2.12 eV, which makes the least direct gap 2.68 eV, as in HSE06. The band gap in HSE06 is 2.65 eV, and without phonons nothing is absorbed between the two.", "The transition across r²SCAN+rVV10's least direct gap, at the zone-boundary point k = (0.5, 0, 0.5), is forbidden or nearly so: its Kane energy 2|p|²/m is under 0.01 eV. No transition at that point up to 3.0 eV higher has a mean Kane energy of 1 eV.", "Some polarisation reaches 1 per μm at 2.68 eV, and at 2.82 eV all of them do, a spread of 0.13 eV. By axis, it is first reached at 2.69 eV across c and 2.78 eV along c.", "Up to 10 eV, the mean ε₂, smoothed by 0.1 eV, has peaks of 1.0 at 2.9 eV and 6.7 at 9.6 eV.", "The mean index rises by 0.0953 from 656 to 486 nm, for an Abbe number of 11.1, which doesn't count, since the crystal absorbs at or near those wavelengths.", "Sunlight (AM1.5G) offers 4.5 mA/cm² above the band gap of 2.65 eV, of which a film 500 nm thick on a mirror, with no reflection at its front, absorbs 3.4. With only the radiative loss of a perfect absorber with that gap, a film's efficiency would be 7.4%. That is as uncertain as the absorption near the edge.", "The shift exceeds the gap that it corrects, so the strength of the absorption near the edge is uncertain. Where that absorption is strong, the index is uncertain too, even at long wavelengths. In a magnet one shift for all transitions is crude, and those within an ion's own shell, which colour many such crystals, are missing. Its magnetic order, with its orbitals, has less symmetry than the given structure, and so adds to any difference between polarisations. Domains, or warmth, would average that part out. Local fields would lower the index and the absorption most for light polarised perpendicular to its layers. In our tests on four layered semiconductors, that index less the one within the layers was 0.2 to 0.6 too high, so a large birefringence may be half the real one, and a small one many times too small or of the wrong sign. With Pu, spin–orbit coupling could lower the edge by anything from almost nothing to about 1.2 eV, and no value from this spectrum is corrected for that. If p, d or f levels of Pu and I form a band edge, spin–orbit coupling mixes them, which can brighten a weak or forbidden transition, though not one that parity forbids, and can shrink the spread between polarisations. r²SCAN+rVV10 misplaces the f levels of Pu, so the transitions from or to them are unreliable.", "The order of its spins splits polarisations that the given structure makes alike, so the spread of the onsets is unsure, and the birefringence may owe something to that order.", "The remaining notes are on the crystal's structure and ground state.", "The ground state's moments on plutonium are the spins alone, without the orbital moments that spin–orbit coupling brings. The real moments on plutonium, and their order, may be quite different, or they may vanish.", "The magnetic order is undecided, since an order that lay near or below parallel spins in rougher runs has no final run on this structure.", "A distortion to a lower symmetry strains the crystal by up to 0.4% and shifts atoms by up to 0.02 Å, which is averaged out in the structure that is given."]}, "run_times": {"this_property": ["HSE06 single point with band energies, 2 runs (4 atoms, 64 k-points, bands at 7 k-points, spin-polarised): 3.9 to 11 min each on 16 vCPUs (AMD EPYC).", "PBEsol+U single point, 2 runs (4 atoms, 24 k-points, spin-polarised): 12 s each on 4 vCPUs (Intel Xeon).", "PBEsol+U search for the lowest filling of the orbitals (4 atoms, 24 k-points, spin-polarised, light settings): 72 s on 4 vCPUs (Intel Xeon).", "r²SCAN+rVV10 single point with independent-particle optics, 2 runs (4 atoms, 384 k-points, spin-polarised): 4.4 min (1 k-point for the optics, 19 empty bands) and 15 min (33 empty bands, k·p interpolation between the k-points) on 4 vCPUs (Intel Xeon).", "Together these used 5.4 vCPU-hours."]}}